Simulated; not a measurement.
{"fragment": "SiHI2", "formula": "SiHI2", "covered_by": "Me-amd*, 4 in the cell, or 2.7 a nm²", "abbreviations": {"Me-amd": "N,N'-dimethylacetamidinate, C4H9N2"}, "face": "CoSi₂(111)", "about": "Part of a network of reactions for the thermal atomic layer deposition of CoSi2 on itself. The slab was cut from the crystal at rev-vdW-DF2's lattice (a = 5.349 Å), and is 10.7 Å thick, with its lowest 50% of atoms held and Si outermost. In rev-vdW-DF2 it had the lowest surface energy of 18 endings of 9 low-index faces that aren't polar, each in its smallest cell, at chemical potentials midway between those of the film's equilibria with its two neighbouring solids. In rev-vdW-DF2's tests of this slab with Cl, CO and an adatom, a finer k-mesh than the energies' moved an energy of adsorption by up to 0.02 eV (1.6%), a wider cell (where the site was the same) by 0.01 eV (1.2%), and more held layers by 0.09 eV (7.5%), where the percentages are of those energies' mean size.", "method": "Plane-wave PAW DFT in our DFT code. rev-vdW-DF2 made the structures and vibrations, from starts that learned potentials proposed, and r²SCAN+rVV10, optB88-vdW and RPBE are single points on those structures. optB88-vdW is close kin to rev-vdW-DF2, so their agreement shows little. RPBE has no dispersion, so it binds large fragments too weakly, to the slab and to each other. A star marks what is adsorbed. Energies are electronic, with no zero-point energy unless they say so. PET-MAD ran with D3 dispersion. The slab is Co48Si96, with its lowest 72 atoms held, in a cell of 1.49 nm² by 27.5 Å, with a dipole correction. Its k-mesh is 2×2 shifted for structures and 3×3 shifted for energies, which are extrapolated from a Gaussian smearing of 0.2 eV. Each energy had a search for lower electronic states. rev-vdW-DF2's also tested for a magnet, and the other methods have spin only where it found one. In a bond or a structure the slab's atoms are marked (s) and the layer's (l), and z is from the slab's highest atom under the layer alone. Atoms count as bonded within 1.22 times the sum of their covalent radii plus 0.1 Å, and hollows of different stacking aren't told apart. Wavenumbers are with the slab held still, so by the reduced mass the stretch of a bond to one of its atoms is too low, by up to about half where that atom is much the lighter. The layer is held still too, so the stretch of a heavy atom's bond to one of its light atoms can be several times too low. The layer's copies are spectators, and whatever the equation names is added to them. Every structure has that same count, which stay whole on the slab but are arranged anew, and its energy is taken against the layer alone, as its own search arranged it, which needn't be the lowest way. What is added can squeeze the spectators into the rest of a small cell, which can cost more than on a wide face at this coverage. Only a metal atom that is added, bare or in a complex, may bond to spectators, and not if one of its ligands is their like. Any other bond to one counts as another species, and so as another step. Whether such a layer would form, or last at a process's temperature, isn't tested here.", "the_layer_alone_in_rev-vdW-DF2": {"copies_by_their_bonds": {"N to 1 Co; N to 1 Si": 3, "N to 1 Co and 1 Si; N to 1 Si": 1}}, "known_errors": ["Against 9 binding energies of H, O and small molecules on Ru, Rh and Ir, derived from measurements, the mean absolute error was 0.33 eV (29% of the mean size) in rev-vdW-DF2, 0.49 (43%) in r²SCAN+rVV10, 0.33 (29%) in optB88-vdW and 0.29 (25%) in RPBE. In rev-vdW-DF2, all of them were too strong. RPBE's error is mostly that of NH₃ and two alkanes, which it binds too weakly or not at all. In rev-vdW-DF2, 7 differences between them of over 0.2 eV (0.61 on average) were 25% off, and 100% had the right sign. So rev-vdW-DF2 missed our pass mark (0.2 eV and 25%, with differences under 50% off and 85% right in sign). Trends between faces are barely tested. No measured case had a halogen, a precursor or a large ligand, or was on Mo or a compound.", "That check is of clean faces. Among spectators only two values were checked, water's binding among O on Ru and CO's barrier to burning among O on Rh (with 0.44 of a layer, against the measured 0.5), and the mean absolute error was 0.18 eV (20% of the mean size) in rev-vdW-DF2, 0.33 (37%) in r²SCAN+rVV10, 0.18 (21%) in optB88-vdW and 0.27 (30%) in RPBE. These are too few for a pass.", "A lower arrangement may exist. A fragment that is no step's reactant has seldom had such a start.", "Of 161 random states and tops on covered faces, a search twice as long from another seed found one lower by over 0.1 eV for 29 (18%), by 1.12 eV at most, and only a higher one for 25. It found one for 1 of the 2 that had none.", "In 14 random cases with no spin in the narrower cells, VASP's r²SCAN+rVV10 gave the saddles' heights over their two ends within 0.008 eV of this program's on average (1.0% of their mean size), and 0.04 eV at worst."], "search": "The learned potential PET-MAD relaxed 68 starts, and then 48 changes to the lowest. Some were set aside, as it broke up (3 starts). Another learned potential relaxed the lowest again. DFT relaxed 4 of the proposed structures.", "reaction": "2 HI(g) + SiH4(g) → SiHI2* + 2.5 H2(g)", "its_energy_eV": {"covered": {"rev-vdW-DF2": -2.46, "r²SCAN+rVV10": -2.42, "optB88-vdW": -2.78, "RPBE": -0.63, "range": "2.15 eV, 104% of their mean size (0.36 eV without RPBE)", "signs": "agree"}, "clean": {"rev-vdW-DF2": -2.69, "r²SCAN+rVV10": -2.85, "optB88-vdW": -2.69, "RPBE": -1.65}}, "rise_from_the_clean_face_eV": {"rev-vdW-DF2": 0.23, "r²SCAN+rVV10": 0.43, "optB88-vdW": -0.09, "RPBE": 1.02, "range": "1.11 eV, 251% of their mean size (0.52 eV without RPBE)", "signs": "differ"}, "in_rev-vdW-DF2": {"bonded": "Si to 1 Co and 1 Si", "bonded_on_the_clean_face": "Si to 1 Co and 2 Si", "bonds_to_the_slab_Å": {"Si2–Co(s)": [2.25], "Si2–Si(s)": [2.65]}, "own_bonds_Å": {"I1–Si2": 2.6, "Si2–H3": 1.51, "Si2–I4": 2.7}, "bader_charge_e": -0.46, "bader_charges_e": {"I1": -0.52, "Si2": 1.19, "H3": -0.64, "I4": -0.5}, "work_function_eV": {"the_layer_alone": 2.35, "with_it": 3.2}, "wavenumbers_cm-1": "26 40 55 59 62 88 199 248 313 672 696 2038", "to_the_nearest_spectators_Å": ["I4–H(l) 3.32", "I4–H(l) 3.39", "I4–C(l) 3.46"], "structure_Å": "I1 0.00 0.00 3.29; Si2 0.47 -2.11 1.85; H3 -0.76 -2.85 2.33; I4 1.87 -3.44 3.75; Co(s) 0.89 -1.96 -0.36; Si(s) -1.37 -2.01 -0.05; H(l) 4.80 -4.98 3.54; H(l) 2.14 -6.78 3.22; C(l) 4.79 -2.01 2.56"}, "notes": ["Some of the clean face's values are from a cell of another width."], "doubts": ["Some of these results are doubtful; see the notes after them."], "notes_on_the_results": {"doubts": ["In rev-vdW-DF2 2 of 6 starts of SiHI2* on the clean face didn't stay as they were. The lowest of those became SiHI* + I*, 0.36 eV below the given state, which may be short-lived."]}, "run_times": ["a search for a fragment's layers with the learned potential PET-MAD (249 atoms): 7,604 s on 16 vCPUs (AMD EPYC).", "anneals by molecular dynamics, and relaxations with a learned potential, and not DFT (204 atoms): 134 s on one shared H100.", "relaxations with a learned potential, and not DFT, 2 runs (204 to 208 atoms): 2 to 3 s each on one shared H100.", "rev-vdW-DF2 relaxation of a slab in our DFT code, 9 runs (204 to 208 atoms): 204 to 1,140 s each on 16 vCPUs (AMD EPYC, Intel Xeon).", "rev-vdW-DF2 single point on a slab in our DFT code, with a search for lower electronic states, 3 runs (204 to 208 atoms): 432 to 1,286 s each on 32 vCPUs (AMD EPYC, Intel Xeon).", "a search for a fragment's poses with the learned potential PET-MAD (148 atoms): 778 s on 16 vCPUs (AMD EPYC).", "a search for a fragment's poses among spectators with the learned potential PET-MAD (208 atoms): 1,404 s on 16 vCPUs (AMD EPYC).", "r²SCAN+rVV10 single point on a slab in our DFT code, with a search for lower electronic states, 2 runs (204 to 208 atoms): 180 to 447 s each on 32 vCPUs (AMD EPYC, Intel Xeon).", "optB88-vdW single point on a slab in our DFT code, with a search for lower electronic states, 2 runs (204 to 208 atoms): 68 to 84 s each on 32 vCPUs (AMD EPYC).", "RPBE single point on a slab in our DFT code, with a search for lower electronic states, 2 runs (204 to 208 atoms): 52 to 142 s each on 32 vCPUs (AMD EPYC, Intel Xeon).", "rev-vdW-DF2 single point on a slab in our DFT code, with a search for lower electronic states (204 atoms): 98 s on 16 vCPUs (Intel Xeon).", "rev-vdW-DF2 force constants of an adsorbate by finite differences in our DFT code (208 atoms): 656 s on 16 vCPUs (AMD EPYC)."]}